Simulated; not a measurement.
{"material": "amorphous SiO₂/largely crystalline HfO₂ with an oxide layer of 75% Lu and 25% Be", "family": "dipole layers between amorphous silica and largely crystalline hafnia", "design": {"dopant": "Lu", "codopant": "Be", "share": 25}, "added_cations_1e14_per_cm2": {"Be": 1.81, "Lu": 5.44}, "method": "Learned potentials made this structure. NEP89 quenched the two films, and PET-MAD relaxed them, and then, with every mass set to 25 u, melted the middle of the stack at 5000 K, held it at 3200 K for 4.5 ps, cooled it to 1400 K in 9 ps and then to 100 K, and relaxed it. r²SCAN at 500 eV (PAW, Γ point, dipole correction) then relaxed it for up to 12 steps, towards 0.12 eV/Å. Atoms tagged 0 stayed where the potentials put them, and those tagged 2 moved as one body. The undoped stacks' and crystalline oxides' values were calculated beforehand in the DFT code, with the same PAW files. A threshold shift is the vacuum step of a blank, which is the same stack with a layer of HfO₂, less this stack's.", "check_against_measurements": "This method missed its check: for six elements, differences between mean shifts were 0.32 V off, where 0.25 was allowed and predicting no change gives 0.44. That supports a large change's direction, and not its size. The other quantities are unchecked. No measured shift was compared for Be. No measured shift was compared for Lu.", "limits": "There is no silicon channel, gate metal or fixed charge, and the layer was put at the interface by hand. The potentials have no explicit long-range electrostatics. PET-MAD's energies favour large dipoles more than r²SCAN's do, so it probably exaggerates differences between layers. The slab's free faces can set its gap. The melt's height is fixed by an assumed volume for each oxide, which the added thickness mostly repeats.", "note": "This is one small glass. Its step scatters from glass to glass by 0.6 to 1.2 V, depending on the layer, so only the mean of many is a prediction. A state's shares are as the DFT code divides it among the atoms, and another division would give other shares.", "zero_of_the_shifts": "The blank only adds HfO₂ to HfO₂, which should shift nothing, yet its vacuum step lies 0.26 ± 0.05 V from that of the stack with no layer, for an unknown cause. So the zero of these shifts is unsure by about that much, and those from the blank were mostly more negative than the measured ones. This layer's mean shift is negative from the blank and positive from the stack with no layer, so the calculation doesn't show which way it moves a threshold.", "threshold_shift_of_all_cells_V": {"mean": -0.246, "standard_error": 0.077, "cells": 128, "mean_from_the_stack_with_no_layer": 0.019}, "r2SCAN": {"vacuum_step_hafnia_less_silica_eV": -0.93, "slab_gap_eV": 4.331, "highest_filled_state_shares": {"O": 0.95, "Si": 0.0, "Hf": 0.04, "Lu": 0.0, "Be": 0.0}, "lowest_empty_state_shares": {"O": 0.38, "Si": 0.0, "Hf": 0.61, "Lu": 0.0, "Be": 0.0}, "threshold_shift_V": -0.124, "largest_force_left_eV_per_angstrom": 0.063, "dopants": {"Be": {"effective_coordination_number": 3.25, "oxygen_bond_angstrom": 1.613, "share_of_its_oxygens_on_Si": 0.67, "share_of_its_oxygens_on_Hf": 0.33}, "Lu": {"effective_coordination_number": 4.98, "oxygen_bond_angstrom": 2.184, "share_of_its_oxygens_on_Si": 0.44, "share_of_its_oxygens_on_Hf": 0.68}}, "Si_O_Si_bridges": 39, "oxygens_on_one_Si": 18, "O_O_bonds": 0}, "structure_from_the_learned_potentials": {"cell_angstrom": [10.5, 10.5, 29.0], "elements": "O Si O O O Si Si Si Si O O Si O O Si O O Si O O O Si O O O O O Si Si Si O O O O O Si O Si O Si O O O Si Si O O O Si Si O O Si O Si O O O O O O Si O O Si O O O O O O Si Hf O O Hf O Hf O Hf O O Hf O Hf O O O O O Hf Hf Hf O O Hf O O O Hf O Hf O Hf O O O O Hf Hf Hf Hf O Hf O O O Hf O O O O O Hf O Hf O O O O Hf O O O O Hf O O O O O Hf O O Lu O Be Lu O Be O Lu O Lu O O O Lu O O O Lu O", "tags": "0001011010000111101011011110001101000101110000011001111010000110010101112222112111222211111122212211222211112211122221122121221111122111212222111111111111111111111", "positions_angstrom": [[9.705, 2.914, 5.386], [5.353, 4.503, 6.797], [2.316, 9.972, 5.91], [5.992, 3.966, 10.853], [0.91, 6.389, 7.726], [0.606, 8.344, 13.258], [5.004, 9.566, 11.601], [0.956, 6.766, 6.127], [2.882, 7.321, 11.544], [6.154, 0.969, 7.992], [7.594, 1.298, 5.824], [10.492, 2.656, 8.536], [0.578, 3.699, 7.441], [8.244, 8.471, 10.445], [3.901, 8.642, 16.539], [2.006, 7.356, 10.186], [2.058, 10.41, 10.44], [9.18, 1.547, 6.162], [5.522, 10.006, 10.105], [6.654, 5.392, 6.417], [2.4, 2.325, 11.823], [3.048, 1.107, 11.049], [1.204, 1.643, 8.914], [4.829, 8.551, 17.905], [10.204, 8.956, 12.1], [3.201, 7.15, 16.344], [0.267, 4.825, 12.023], [7.882, 5.614, 7.423], [3.874, 9.891, 6.447], [2.011, 6.292, 8.912], [6.565, 3.764, 15.542], [6.7, 6.289, 10.167], [5.508, 2.968, 6.28], [2.096, 8.019, 12.75], [10.183, 0.298, 5.813], [0.75, 9.684, 6.376], [4.953, 0.424, 5.744], [8.137, 7.048, 9.721], [9.308, 1.839, 7.761], [1.913, 6.721, 17.258], [9.92, 10.492, 10.057], [3.299, 5.785, 11.953], [0.666, 5.363, 5.304], [6.073, 1.426, 6.426], [3.725, 6.947, 6.609], [9.153, 5.271, 6.578], [5.13, 4.514, 8.418], [1.491, 4.981, 9.719], [10.492, 4.871, 10.425], [10.303, 4.247, 6.119], [4.221, 5.457, 6.152], [9.945, 3.462, 9.834], [0.871, 0.107, 9.356], [8.196, 0.189, 12.071], [6.34, 4.676, 9.52], [3.804, 10.355, 8.011], [6.652, 1.63, 13.958], [2.442, 7.147, 5.673], [4.506, 8.368, 6.372], [0.769, 9.697, 8.009], [0.193, 8.203, 5.91], [9.08, 9.703, 11.202], [6.074, 9.509, 12.849], [7.91, 7.113, 8.073], [4.909, 0.551, 8.961], [4.362, 8.043, 11.422], [7.689, 4.542, 8.644], [4.066, 1.618, 9.842], [3.37, 6.848, 8.206], [3.94, 0.184, 12.068], [9.438, 6.106, 10.113], [6.778, 3.256, 13.938], [0.911, 6.528, 23.258], [0.903, 2.526, 21.689], [0.911, 5.051, 21.874], [4.409, 1.274, 23.27], [0.644, 10.344, 18.665], [0.928, 8.291, 19.45], [2.661, 5.378, 23.69], [0.966, 1.65, 19.632], [6.043, 3.515, 20.058], [2.674, 9.043, 20.042], [6.159, 3.937, 22.164], [6.161, 0.126, 23.696], [0.908, 1.271, 23.269], [7.907, 10.305, 21.875], [5.75, 6.87, 13.729], [1.998, 1.677, 15.43], [10.122, 6.5, 19.577], [1.146, 2.773, 18.03], [9.76, 4.998, 13.917], [4.461, 9.923, 19.448], [7.91, 6.527, 23.26], [4.406, 7.775, 21.682], [0.909, 10.306, 21.868], [7.768, 4.887, 16.98], [2.658, 2.568, 23.644], [7.904, 2.527, 21.684], [3.272, 4.409, 14.817], [8.849, 10.229, 18.347], [6.162, 7.817, 23.637], [7.908, 1.276, 23.268], [4.41, 10.302, 21.881], [2.659, 3.936, 22.168], [9.128, 1.459, 19.288], [0.773, 7.895, 17.227], [9.495, 8.972, 19.995], [2.46, 3.864, 19.977], [6.159, 9.189, 22.165], [9.658, 9.192, 22.154], [6.632, 8.449, 16.769], [4.182, 2.794, 19.435], [7.29, 2.931, 17.705], [4.41, 6.522, 23.265], [2.653, 7.82, 23.635], [9.652, 2.572, 23.646], [7.905, 7.777, 21.675], [0.673, 4.761, 18.928], [2.899, 1.172, 19.769], [9.66, 5.382, 23.688], [4.408, 5.051, 21.874], [1.404, 5.233, 16.934], [9.66, 7.822, 23.625], [2.248, 3.381, 16.203], [4.406, 2.523, 21.685], [2.658, 9.188, 22.16], [6.175, 9.211, 20.079], [7.532, 8.477, 15.006], [9.911, 3.748, 20.175], [2.973, 9.847, 16.904], [8.271, 7.118, 19.709], [9.66, 0.128, 23.686], [6.16, 5.376, 23.688], [5.176, 1.136, 18.698], [8.299, 8.046, 17.89], [8.039, 3.22, 19.505], [2.655, 0.125, 23.689], [7.536, 5.439, 19.021], [7.909, 5.054, 21.872], [0.912, 7.776, 21.671], [6.156, 2.568, 23.639], [9.657, 3.939, 22.169], [0.735, 3.951, 14.542], [9.567, 10.077, 16.562], [9.554, 8.011, 15.679], [9.481, 4.337, 17.852], [6.148, 8.358, 14.066], [2.236, 4.044, 12.916], [5.026, 8.808, 15.396], [7.036, 0.376, 13.019], [8.927, 5.8, 15.6], [5.074, 5.463, 15.151], [2.079, 6.584, 18.876], [5.906, 1.762, 16.766], [10.354, 6.994, 13.811], [0.645, 9.214, 14.612], [6.327, 6.362, 16.691], [5.469, 5.754, 11.983], [4.04, 3.143, 17.368], [5.533, 4.144, 13.373], [7.034, 10.408, 17.306], [1.125, 0.033, 16.26], [8.198, 3.86, 13.45]]}, "structure_after_r2SCAN": {"cell_angstrom": [10.5, 10.5, 29.0], "elements": "O Si O O O Si Si Si Si O O Si O O Si O O Si O O O Si O O O O O Si Si Si O O O O O Si O Si O Si O O O Si Si O O O Si Si O O Si O Si O O O O O O Si O O Si O O O O O O Si Hf O O Hf O Hf O Hf O O Hf O Hf O O O O O Hf Hf Hf O O Hf O O O Hf O Hf O Hf O O O O Hf Hf Hf Hf O Hf O O O Hf O O O O O Hf O Hf O O O O Hf O O O O Hf O O O O O Hf O O Lu O Be Lu O Be O Lu O Lu O O O Lu O O O Lu O", "tags": "0001011010000111101011011110001101000101110000011001111010000110010101112222112111222211111122212211222211112211122221122121221111122111212222111111111111111111111", "positions_angstrom": [[9.705, 2.914, 5.386], [5.353, 4.503, 6.797], [2.316, 9.972, 5.91], [6.02, 3.906, 10.832], [0.91, 6.389, 7.726], [0.497, 8.242, 13.246], [4.958, 9.515, 11.582], [0.956, 6.766, 6.127], [2.816, 7.27, 11.555], [6.154, 0.969, 7.992], [7.594, 1.298, 5.824], [10.492, 2.656, 8.536], [0.578, 3.699, 7.441], [8.228, 8.46, 10.424], [3.712, 8.486, 16.473], [1.967, 7.354, 10.181], [2.056, 10.382, 10.418], [9.18, 1.547, 6.162], [5.489, 9.968, 10.095], [6.654, 5.392, 6.417], [2.358, 2.284, 11.788], [3.04, 1.073, 11.036], [1.204, 1.643, 8.914], [4.626, 8.384, 17.845], [10.208, 8.916, 12.045], [3.019, 6.986, 16.284], [0.22, 4.781, 12.008], [7.882, 5.614, 7.423], [3.874, 9.891, 6.447], [2.011, 6.292, 8.912], [6.435, 3.624, 15.485], [6.694, 6.259, 10.172], [5.508, 2.968, 6.28], [2.005, 7.89, 12.791], [10.183, 0.298, 5.813], [0.75, 9.684, 6.376], [4.953, 0.424, 5.744], [8.125, 7.033, 9.717], [9.308, 1.839, 7.761], [1.75, 6.537, 17.221], [9.906, 10.494, 10.05], [3.234, 5.728, 11.929], [0.666, 5.363, 5.304], [6.073, 1.426, 6.426], [3.725, 6.947, 6.609], [9.153, 5.271, 6.578], [5.13, 4.514, 8.418], [1.484, 4.974, 9.71], [10.482, 4.863, 10.41], [10.303, 4.247, 6.119], [4.221, 5.457, 6.152], [9.928, 3.456, 9.823], [0.861, 0.106, 9.354], [8.17, 0.128, 12.069], [6.345, 4.65, 9.515], [3.804, 10.355, 8.011], [6.553, 1.524, 13.879], [2.442, 7.147, 5.673], [4.506, 8.368, 6.372], [0.769, 9.697, 8.009], [0.193, 8.203, 5.91], [9.071, 9.678, 11.18], [6.028, 9.413, 12.825], [7.91, 7.113, 8.073], [4.909, 0.551, 8.961], [4.283, 8.008, 11.426], [7.689, 4.542, 8.644], [4.07, 1.609, 9.851], [3.37, 6.848, 8.206], [3.921, 0.153, 12.066], [9.433, 6.1, 10.106], [6.652, 3.149, 13.878], [0.745, 6.29, 23.216], [0.737, 2.288, 21.648], [0.745, 4.813, 21.832], [4.243, 1.036, 23.228], [0.48, 10.14, 18.635], [0.768, 8.096, 19.406], [2.494, 5.14, 23.648], [0.794, 1.455, 19.591], [5.88, 3.298, 20.012], [2.514, 8.827, 20.002], [5.992, 3.699, 22.122], [5.995, -0.112, 23.654], [0.741, 1.033, 23.228], [7.741, 10.067, 21.834], [5.666, 6.754, 13.707], [1.851, 1.543, 15.323], [9.961, 6.293, 19.535], [0.99, 2.544, 17.956], [9.648, 4.897, 13.878], [4.287, 9.723, 19.424], [7.743, 6.289, 23.218], [4.24, 7.537, 21.64], [0.743, 10.068, 21.826], [7.647, 4.704, 16.927], [2.492, 2.33, 23.602], [7.738, 2.29, 21.642], [3.167, 4.259, 14.821], [8.679, 10.039, 18.32], [5.995, 7.579, 23.596], [7.742, 1.038, 23.226], [4.244, 10.064, 21.839], [2.493, 3.698, 22.126], [8.967, 1.27, 19.242], [0.59, 7.689, 17.203], [9.325, 8.762, 19.96], [2.275, 3.631, 19.92], [5.993, 8.951, 22.124], [9.492, 8.954, 22.112], [6.45, 8.272, 16.764], [4.016, 2.576, 19.39], [7.132, 2.742, 17.652], [4.244, 6.284, 23.223], [2.487, 7.582, 23.593], [9.485, 2.334, 23.604], [7.739, 7.539, 21.633], [0.513, 4.564, 18.895], [2.727, 0.962, 19.743], [9.494, 5.144, 23.646], [4.242, 4.813, 21.833], [1.26, 5.042, 16.908], [9.493, 7.585, 23.583], [2.111, 3.208, 16.172], [4.24, 2.286, 21.643], [2.492, 8.95, 22.118], [6.008, 8.994, 20.028], [7.37, 8.358, 15.011], [9.77, 3.529, 20.125], [2.774, 9.687, 16.821], [8.111, 6.916, 19.662], [9.494, -0.11, 23.644], [5.993, 5.138, 23.646], [4.989, 0.927, 18.643], [8.13, 7.87, 17.854], [7.876, 3.034, 19.45], [2.488, -0.112, 23.647], [7.407, 5.227, 18.972], [7.742, 4.817, 21.831], [0.745, 7.539, 21.63], [5.99, 2.33, 23.597], [9.491, 3.701, 22.127], [0.618, 3.864, 14.508], [9.393, 9.926, 16.534], [9.394, 7.875, 15.648], [9.338, 4.123, 17.799], [6.044, 8.246, 14.049], [2.161, 3.977, 12.911], [4.858, 8.655, 15.35], [6.983, 0.271, 12.988], [8.814, 5.66, 15.567], [4.949, 5.339, 15.124], [1.936, 6.402, 18.836], [5.742, 1.578, 16.723], [10.17, 6.913, 13.738], [0.506, 9.087, 14.613], [6.192, 6.186, 16.683], [5.401, 5.671, 11.956], [3.895, 2.936, 17.324], [5.399, 4.037, 13.323], [6.868, 10.229, 17.302], [0.94, -0.048, 16.242], [8.07, 3.779, 13.406]]}, "run_times": ["melt and quench of 2 cells with the learned potential PET-MAD, 64 runs (163 atoms): 2,660 to 5,688 s each on 4 vCPUs (AMD EPYC, Intel Xeon).", "r²SCAN relaxation, 128 runs (163 atoms): 134 to 571 s each on 16 vCPUs (AMD EPYC, Intel Xeon).", "HSE06 single point, 4 runs (163 atoms): 427 to 854 s each on 16 vCPUs (AMD EPYC, Intel Xeon)."]}